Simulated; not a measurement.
{"formula": "BiGaTeO6", "space_group": "P312", "property": "vacancy", "of": {"defect": "Ga vacancy", "charge": 0}, "method": {"name": "r²SCAN supercell, relaxed in a fixed cell", "program": "dft", "known_error": "In 25 pure metals the vacancy's energy was 0.3 eV from the measured one on average and up to 1.1 eV off, and five vacancies other than O's in compounds with a gap were 0.2 to 1.1 eV too low; no alloy or metallic compound was checked, and of magnetic compounds only two oxides, whose O vacancies were 0.3 and 0.9 eV too high."}, "notes": ["It is in a supercell of 72 atoms that repeats every 10.0 Å.", "In the compound the chemical potential of Ga is at most its element's, and wherever it is lower, the vacancy costs less by as much.", "Only the neutral defect was calculated, though in a crystal with a gap a charged one may cost less.", "The values leave out spin–orbit coupling.", "The remaining notes are on the crystal's structure and ground state.", "With spin–orbit coupling a gap in r²SCAN is usually too narrow, so it needn't be nearer the real one than the gap without."], "caution": "Some of these results are doubtful; see the notes after them.", "values": {"formation_energy_with_its_atom_put_in_its_element_eV": 8.92, "the_same_with_no_atom_moved_eV": 10.39, "element_as": "α-Ga (space group Cmce)", "change_of_net_moment_muB": 1.0}, "structure": {"cell": {"a": 5.163, "c": 5.01}, "sites": [["Bi", "1a", 0, 0, 0], ["Ga", "1d", "1/3", "2/3", 0.5], ["Te", "1f", "2/3", "1/3", 0.5], ["O", "6l", 0.3741, 0.0073, 0.2854]], "relaxed_in": "r²SCAN", "starting_structure": "a calculated one from the Open Quantum Materials Database"}, "ground_state": {"method": "r²SCAN", "program": "dft", "energy_above_hull_meV_per_atom": 0, "magnetic_order": "none"}, "notes_on_the_results": {"notes": ["Relaxing moves the nearest atoms: 6 O by between 0.46 Å inwards and 0.35 Å outwards. The distances that shorten by 0.4 Å or more, to under 3.6 Å, are 1 O–O from 2.92 to 1.30 Å, 2 O–Te from 3.73 to 3.03 Å and 2 Bi–O from 4.06 to 3.55 Å.", "The crystal's gap in r²SCAN is 2.84 eV, and the vacancy leaves 1.0 empty states in it, about 0.6 eV above the valence band, and 2.0 empty states in it, about 2.5 eV above the valence band.", "Many real oxides, nitrides and halides trap a hole on one or two anions beside a cation's vacancy, and a functional without exact exchange tends to spread it. So such a vacancy's empty levels may lie much deeper in the gap, and nothing here shows that it is a shallow acceptor.", "A learned potential (PET-OMat) gave DFT its first guess. It also pushed the atoms around this vacancy to look for other minima, and the lowest that it reached in that way led DFT to the form that counts. Such a search can miss a still lower one. Five further starting structures for DFT had a new bond between two of the vacancy's anions, or one anion moved into the empty site. Those gave no clearly lower form. Also relaxed: the same site from its first guess, 0.17 eV higher (its largest move is O's 0.12 Å); the same site from a starting structure with bonded anions, 0.38 eV higher (its largest move is O's 1.23 Å and its shortest new contact is O–O at 1.30 Å); the same site from a starting structure with bonded anions, 1.20 eV higher (its largest move is O's 0.50 Å and its shortest new contact is O–O at 1.59 Å).", "The remaining notes are on the crystal's structure and ground state.", "Without spin–orbit coupling, a wide gap in r²SCAN of an oxide of Bi is typically within about 10% of the measured edge of absorption."]}, "run_times": {"this_property": ["The learned potential PET-OMat, relaxations of a supercell with a vacancy (71 atoms, 1 defect position): 49 s on 16 vCPUs (Intel Xeon).", "r²SCAN relaxation in a fixed cell, 11 runs (2×2×2 k-mesh): from 16 s (71 atoms, 6 steps) to 1.9 min (71 atoms, spin-polarised, 11 steps) on 16 vCPUs (AMD EPYC), summing to 11 min.", "r²SCAN single point, 16 runs (71 atoms, spin-polarised): from 22 s (2×2×2 k-mesh) to 84 s (3×3×3 k-mesh) on 16 vCPUs (AMD EPYC), summing to 10 min.", "r²SCAN single point (9 atoms, 6×6×6 k-mesh): 11 s on 4 vCPUs (AMD EPYC).", "Together these used 5.9 vCPU-hours.", "Its runs, timed or not, include those on the perfect crystal, but not any shared ones behind its element's energy."]}}